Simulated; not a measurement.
{"property": "hyperfine couplings of a paramagnetic defect, as ESR and ENDOR would see them", "host": "bixbyite In₂O₃", "formula": "In2O3", "defect": "Hf on a site of In next to an interstitial F", "symbol": "Hf_In–F_i", "charge": 1, "spin_S": "1/2", "lies_on": "site 2 of In's 2 kinds (6 O at a mean 2.19 Å in the crystal)", "method": "Every coupling is calculated by DFT, and not measured, in the plane-wave PAW program VASP 6.6.1 (a patched build), with the tensors as in Szász, Hornos, Marsman and Gali (Phys. Rev. B 88, 075202). Each is under its method's name: the screened hybrid HSE06; DD-PBE0, an unscreened hybrid with a share of 1/ε∞ = 0.232 of exact exchange (with ε∞ from r²SCAN in our DFT code); the meta-GGA r²SCAN; or the GGA PBEsol. With less exact exchange a trapped carrier tends to spread further. The cell has 160 sites, on r²SCAN's lattice from our DFT code, with the Γ point alone, a cutoff of 400 eV and the PAW files F, Hf_sv, In_d and O. The starting structure and the spin came from an earlier search over sites, shapes and spins, in r²SCAN and HSE06 in our DFT code. HSE06 relaxed it at that spin, aiming at forces under 0.05 eV/Å. Each method was then made self-consistent at that one structure and spin, from HSE06's orbitals. The contact term includes VASP's perturbative term for the core's polarisation at F and O, which VASP finds with a GGA's potential in every method. It leaves out the frozen core's polarisation at Hf and In. No quadrupole coupling is given for Hf, as the field gradient there depends too much on the PAW file or on spin–orbit coupling. The calculation is scalar-relativistic, with no spin–orbit coupling, and so has no g shift and no orbital term. It has no vibrations either. Nuclear spins, moments and abundances are from EasySpin's table, after Stone (IAEA INDC(NDS)-0658 and 0650).", "lab_check": "For nuclei other than transition-metal guests' own, the method passed its check against 73 measured couplings of 45 centres: HSE06's median error in a coupling's size was 7%, with 65 within 30%. DD-PBE0's was 7%, r²SCAN's 10% and PBEsol's 19%. HSE06's median error in 16 measured quadrupole couplings' sizes was 8%, and 58 of 71 centres had the point group of their source's model. Signs weren't checked, and many of the measured values were read from abstracts or from others' tables. Another 8 measured centres have no finished calculation.", "known_error": "In tests in HSE06 on a few centres, the largest coupling of the atom with the most spin changed by up to 7% in a cell twice as large (5 centres, in SiC, AlN, Si₃N₄ and HfO₂), by up to 3% with a higher cutoff and finer grids (9 centres), and by under 1% when relaxed further (10). In the first two of those tests, weaker couplings changed by up to 11% and 6%. All of those were at the Γ point. For five more centres in smaller cells of InGaZnO₄, In₂O₃ and ZnO, three of them at a mean-value point, the higher cutoff and finer grids changed none by over 4%. In narrower gaps the spin reaches further, and the errors are larger: for Se⁺ in Si, in PBEsol, 512 sites on a mesh changed the nearest Si's coupling by about 20%, and a weaker one by over a factor of two. Each PAW file was tested on a few small radicals or free ions, against all-electron X2C in PySCF in the same functional, with the coupling's operator by our own code. Each isotope below has VASP's error in a for the worst test with s-like spin, and for the worst with pure p or d spin, whose a comes from polarisation alone, where there was such a test. Those errors are percentages of the all-electron HSE06 value, and a positive one lies on the side away from zero. With p or d spin, much of r²SCAN's and PBEsol's difference from HSE06 in a is this error in the core's treatment, so b and the atoms' spins compare the functionals more fairly. The field gradients weren't tested in that way. Quadrupole couplings of B, Zn, Ga, Ge and In may be somewhat off. Searching 61 defects again, with three times the random moves, found a lower state at 7 of their 183 stable charges (4%).", "definitions": "Couplings are for H = S·A·I, with the state's whole spin S, and include the sign of the isotope's magnetic moment. The isotropic part a is the contact term. The axial part b is half of the dipolar principal value of largest size, so an axial tensor has a + 2b along its axis and a − b across it. At g = 2, 28.0 MHz splits a line by 1 mT. Vzz is the electric field gradient's principal value of largest size, and η is |Vxx − Vyy|/|Vzz|. In the methods other than HSE06, b and Vzz are from the principal values whose axes lie nearest to HSE06's. An atom's spin is the net spin, in electrons, of all the space that is nearer to it than to any other atom, so a vacancy's is shared among its neighbours. The parts by angular momentum are those within its PAW sphere, which misses much of a diffuse orbital and can take in some of a neighbour's. Places are in Å from the defect's middle. They and the axes are in the Cartesian frame of the primitive cell below. A small v is a vacancy.", "notes": ["The search met a lower state, at this charge or another, in which the host had rearranged further or another defect had formed. That state wasn't taken as a start."], "structure_in_HSE06": {"in_words": "One F lies between the sites, with 1 Hf at 2.07 Å, 2 In at 2.17 to 2.70 Å and 6 O at 2.23 to 2.81 Å. One Hf lies on a 6-fold site of In, with 1 F at 2.07 Å and 6 O at 2.07 to 2.17 Å. Those two atoms are 2.07 Å apart. Of the host's other atoms, these have drawn apart: In–O from 2.21 to 3.26 Å.", "atoms_as_element_x_y_z_spin": ["F -0.78 -0.11 0.68 0.07", "Hf 0.78 0.11 -0.68 -0.01", "O 1.73 -0.87 0.88 0.00", "O 2.17 -0.97 -1.82 0.00", "O 0.46 1.74 0.64 0.84", "O -0.50 -1.39 -1.46 0.00", "O 2.07 1.69 -1.37 0.04", "In -1.94 0.44 2.42 0.00", "O -0.63 1.34 -1.78 0.00", "O -3.05 -1.02 1.38 0.00", "In -2.11 -2.29 -0.22 0.00", "O -0.69 -1.00 3.32 0.00", "O -2.85 1.77 0.92 0.00"]}, "spin_on_all_atoms_by_element": {"HSE06": {"F": 0.07, "Hf": -0.01, "In": -0.01, "O": 0.96}, "DD-PBE0": {"F": 0.07, "Hf": -0.01, "In": -0.01, "O": 0.95}, "r²SCAN": {"F": 0.08, "Hf": -0.01, "In": -0.01, "O": 0.95}, "PBEsol": {"F": 0.09, "Hf": -0.01, "In": -0.01, "O": 0.93}}, "isotopes": {"¹⁹F": {"I": "1/2", "γ/2π_MHz/T": 40.078, "natural_abundance_percent": 100.0, "tests_on_radicals": {"with s-like spin": {"all_electron_a_in_HSE06_MHz": 999, "VASP's_error_percent": {"HSE06": -1, "r²SCAN": 7, "PBEsol": 0}}, "with pure p spin": {"all_electron_a_in_HSE06_MHz": 153, "VASP's_error_percent": {"HSE06": 32, "r²SCAN": 205, "PBEsol": 59}}, "VASP's_error_in_b_in_HSE06_percent": 1}}, "¹⁷⁷Hf": {"I": "7/2", "γ/2π_MHz/T": 1.728, "Q_barn": 3.37, "natural_abundance_percent": 18.6, "tests_on_radicals": {"with pure d spin": "none", "with s-like spin": {"all_electron_a_in_HSE06_MHz": 511, "VASP's_error_percent": {"HSE06": 10, "r²SCAN": 10, "PBEsol": 12}}, "VASP's_error_in_b_in_HSE06_percent": -7}}, "¹⁷O": {"I": "5/2", "γ/2π_MHz/T": -5.774, "Q_barn": -0.0256, "natural_abundance_percent": 0.038, "tests_on_radicals": {"with s-like spin": {"all_electron_a_in_HSE06_MHz": -275, "VASP's_error_percent": {"HSE06": 3, "r²SCAN": 15, "PBEsol": 6}}, "with pure p spin": {"all_electron_a_in_HSE06_MHz": -58.8, "VASP's_error_percent": {"HSE06": 5, "r²SCAN": 69, "PBEsol": 19}}, "VASP's_error_in_b_in_HSE06_percent": 2}}, "¹¹⁵In": {"I": "9/2", "γ/2π_MHz/T": 9.386, "Q_barn": 0.77, "natural_abundance_percent": 95.71, "tests_on_radicals": {"with s-like spin": {"all_electron_a_in_HSE06_MHz": 3007, "VASP's_error_percent": {"HSE06": -3, "r²SCAN": 0, "PBEsol": 1}}, "with pure p spin": {"all_electron_a_in_HSE06_MHz": -489, "VASP's_error_percent": {"HSE06": -3, "r²SCAN": 2, "PBEsol": -2}}, "VASP's_error_in_b_in_HSE06_percent": 0}}}, "about_the_shells": "No symmetry was imposed on the runs. The approximate point group has those of the crystal's operations that keep the nearby atoms within 0.07 Å (0.2 Å in a flexible network, if its bonds match), and the main spins and their couplings within 15%, in HSE06 or on a mesh if one was run. Spins and tensors are averaged over it, since the supercell and its k-point often have less symmetry than the defect. Where they split like nuclei by more than that, the group found is too low. A shell is the nuclei of one element that lie about as far from the defect's middle and whose principal values match within about 5% of the largest, by symmetry or by chance. Its values are their mean, and its place, neighbours and axis are those of one of them. Only the defect's own atoms, those with the most spin and the most strongly coupled are given, and none that lies nearly as close to the defect's image in the next cell. The values are for one frozen structure, whose spin can be gathered on fewer atoms than ESR finds. A real centre that hops or tunnels between like distortions shows their average, and one on another of the host's sites may differ.", "approximate_point_group": "C1", "shells": [{"nucleus": "¹⁹F", "count": 1, "role": "the defect's own", "place_Å": "-0.78 -0.11 0.68", "from_the_nearest_atom_with_the_most_spin_Å": 2.23, "neighbours": "1 Hf at 2.07 Å, 1 In at 2.17 Å and 1 O at 2.23 Å", "spin_on_each_atom": {"HSE06": 0.069, "DD-PBE0": 0.07, "r²SCAN": 0.077, "PBEsol": 0.088}, "spin_in_its_sphere_in_HSE06": {"s": 0.002, "p": 0.067}, "isotropic_a_MHz": {"HSE06": 152, "DD-PBE0": 148, "r²SCAN": 155, "PBEsol": 73.3}, "core's_part_of_a_in_HSE06_MHz": -100, "axial_b_MHz": {"HSE06": 144, "DD-PBE0": 146, "r²SCAN": 158, "PBEsol": 170}, "principal_values_in_HSE06_MHz": [440, 10.4, 7.08], "axis_of_b_in_HSE06": "0.50 0.86 0.10"}, {"nucleus": "¹⁷⁷Hf", "count": 1, "role": "the defect's own", "place_Å": "0.78 0.11 -0.68", "from_the_nearest_atom_with_the_most_spin_Å": 2.12, "neighbours": "1 F at 2.07 Å and 6 O at 2.07 to 2.17 Å", "spin_on_each_atom": {"HSE06": -0.011, "DD-PBE0": -0.011, "r²SCAN": -0.011, "PBEsol": -0.01}, "spin_in_its_sphere_in_HSE06": {"p": -0.001, "d": -0.012}, "isotropic_a_MHz": {"HSE06": -15.5, "DD-PBE0": -15.2, "r²SCAN": -15.3, "PBEsol": -12.2}, "axial_b_MHz": {"HSE06": 0.5, "DD-PBE0": 0.5, "r²SCAN": 0.49, "PBEsol": -0.05}, "principal_values_in_HSE06_MHz": [-16.0, -15.9, -14.5], "axis_of_b_in_HSE06": "-0.55 0.64 -0.54"}, {"nucleus": "¹⁷O", "count": 1, "role": "the one with the most spin in HSE06", "place_Å": "0.46 1.74 0.64", "neighbours": "1 Hf at 2.12 Å, 2 In at 2.13 to 2.34 Å and 1 F at 2.23 Å", "spin_on_each_atom": {"HSE06": 0.836, "DD-PBE0": 0.829, "r²SCAN": 0.761, "PBEsol": 0.632}, "spin_in_its_sphere_in_HSE06": {"s": 0.013, "p": 0.687}, "isotropic_a_MHz": {"HSE06": -53.9, "DD-PBE0": -52.0, "r²SCAN": -99.1, "PBEsol": -31.0}, "core's_part_of_a_in_HSE06_MHz": 110, "axial_b_MHz": {"HSE06": -127, "DD-PBE0": -127, "r²SCAN": -118, "PBEsol": -95.6}, "principal_values_in_HSE06_MHz": [-309, 74.1, 73.0], "axis_of_b_in_HSE06": "0.65 0.67 -0.36", "quadrupole_coupling_eQVzz/h_MHz": {"HSE06": -12.9, "DD-PBE0": -12.8, "r²SCAN": -11.3, "PBEsol": -8.15}, "η_in_HSE06": 0.14}, {"nucleus": "¹¹⁵In", "count": 1, "place_Å": "0.78 2.89 2.42", "from_the_nearest_atom_with_the_most_spin_Å": 2.13, "neighbours": "6 O at 2.09 to 2.23 Å", "spin_on_each_atom": {"HSE06": -0.005, "DD-PBE0": -0.005, "r²SCAN": -0.005, "PBEsol": -0.004}, "spin_in_its_sphere_in_HSE06": {"s": -0.004, "p": -0.006}, "isotropic_a_MHz": {"HSE06": -90.1, "DD-PBE0": -88.8, "r²SCAN": -91.7, "PBEsol": -88.9}, "axial_b_MHz": {"HSE06": -2.21, "DD-PBE0": -2.19, "r²SCAN": -2.53, "PBEsol": -1.97}, "principal_values_in_HSE06_MHz": [-94.5, -89.1, -86.7], "axis_of_b_in_HSE06": "-0.20 0.38 0.90", "quadrupole_coupling_eQVzz/h_MHz": {"HSE06": 135, "DD-PBE0": 134, "r²SCAN": 127, "PBEsol": 129}, "η_in_HSE06": 0.57}, {"nucleus": "¹¹⁵In", "count": 1, "place_Å": "-1.43 2.80 -0.26", "from_the_nearest_atom_with_the_most_spin_Å": 2.34, "neighbours": "6 O at 2.11 to 2.34 Å", "spin_on_each_atom": {"HSE06": -0.003, "DD-PBE0": -0.003, "r²SCAN": -0.003, "PBEsol": -0.003}, "spin_in_its_sphere_in_HSE06": {"s": -0.002, "p": -0.003}, "isotropic_a_MHz": {"HSE06": -36.9, "DD-PBE0": -36.4, "r²SCAN": -40.2, "PBEsol": -48.2}, "axial_b_MHz": {"HSE06": -1.29, "DD-PBE0": -1.25, "r²SCAN": -1.31, "PBEsol": -1.11}, "principal_values_in_HSE06_MHz": [-39.5, -35.6, -35.6], "axis_of_b_in_HSE06": "0.77 -0.50 0.40", "quadrupole_coupling_eQVzz/h_MHz": {"HSE06": 142, "DD-PBE0": 142, "r²SCAN": 137, "PBEsol": 139}, "η_in_HSE06": 0.9}, {"nucleus": "¹⁷O", "count": 1, "place_Å": "2.11 3.75 0.86", "from_the_nearest_atom_with_the_most_spin_Å": 2.62, "neighbours": "4 In at 2.13 to 2.23 Å", "spin_on_each_atom": {"HSE06": 0.066, "DD-PBE0": 0.069, "r²SCAN": 0.095, "PBEsol": 0.128}, "spin_in_its_sphere_in_HSE06": {"s": 0.002, "p": 0.062}, "isotropic_a_MHz": {"HSE06": -11.4, "DD-PBE0": -10.9, "r²SCAN": -15.7, "PBEsol": -7.99}, "core's_part_of_a_in_HSE06_MHz": 10.2, "axial_b_MHz": {"HSE06": -12.0, "DD-PBE0": -12.4, "r²SCAN": -16.4, "PBEsol": -20.6}, "principal_values_in_HSE06_MHz": [-35.4, 0.72, 0.62], "axis_of_b_in_HSE06": "0.61 0.79 0.10", "quadrupole_coupling_eQVzz/h_MHz": {"HSE06": -1.14, "DD-PBE0": -1.11, "r²SCAN": -0.77, "PBEsol": -0.62}, "η_in_HSE06": 0.86}, {"nucleus": "¹¹⁵In", "count": 1, "place_Å": "3.33 4.96 2.27", "from_the_nearest_atom_with_the_most_spin_Å": 4.61, "neighbours": "6 O at 2.11 to 2.24 Å", "spin_on_each_atom": {"HSE06": 0.0, "DD-PBE0": 0.0, "r²SCAN": 0.001, "PBEsol": 0.002}, "spin_in_its_sphere_in_HSE06": {"s": -0.001, "d": 0.001}, "isotropic_a_MHz": {"HSE06": -25.0, "DD-PBE0": -24.8, "r²SCAN": -37.6, "PBEsol": -43.8}, "axial_b_MHz": {"HSE06": 1.29, "DD-PBE0": 1.36, "r²SCAN": 1.77, "PBEsol": 2.45}, "principal_values_in_HSE06_MHz": [-26.4, -26.2, -22.5], "axis_of_b_in_HSE06": "0.49 0.56 0.67", "quadrupole_coupling_eQVzz/h_MHz": {"HSE06": 110, "DD-PBE0": 110, "r²SCAN": 103, "PBEsol": 102}, "η_in_HSE06": 0.84}, {"nucleus": "¹⁷O", "count": 1, "place_Å": "2.07 1.69 -1.37", "from_the_nearest_atom_with_the_most_spin_Å": 2.58, "neighbours": "1 Hf at 2.15 Å and 3 In at 2.19 to 2.22 Å", "spin_on_each_atom": {"HSE06": 0.037, "DD-PBE0": 0.038, "r²SCAN": 0.048, "PBEsol": 0.061}, "spin_in_its_sphere_in_HSE06": {"s": 0.001, "p": 0.035}, "isotropic_a_MHz": {"HSE06": -6.68, "DD-PBE0": -6.36, "r²SCAN": -7.66, "PBEsol": -3.34}, "core's_part_of_a_in_HSE06_MHz": 5.86, "axial_b_MHz": {"HSE06": -7.19, "DD-PBE0": -7.32, "r²SCAN": -8.76, "PBEsol": -10.2}, "principal_values_in_HSE06_MHz": [-21.1, 0.56, 0.45], "axis_of_b_in_HSE06": "-0.58 0.09 0.81", "quadrupole_coupling_eQVzz/h_MHz": {"HSE06": -1.15, "DD-PBE0": -1.14, "r²SCAN": -1.0, "PBEsol": -0.98}, "η_in_HSE06": 0.81}], "agreement_between_methods": {"about": "Each is against HSE06. The overlap is 1 − Σ|s − s′|/Σ(|s| + |s′|) over all atoms, and is 1 where their spins are the same. The counts and the mean are over the shells above that have a principal value of 5 MHz or more in HSE06, and the mean is of the changes' sizes, in the principal value whose axis lies nearest to that of HSE06's largest. DD-PBE0 has nearly HSE06's share of exact exchange in this host, so their agreement is little test.", "DD-PBE0": {"overlap_of_the_atoms'_spins": 0.99, "shells_with_the_same_sign_of_a": "8 of 8", "same_strongest_shell": true, "mean_change_in_the_largest_principal_value_percent": 1}, "r²SCAN": {"overlap_of_the_atoms'_spins": 0.93, "shells_with_the_same_sign_of_a": "8 of 8", "same_strongest_shell": true, "mean_change_in_the_largest_principal_value_percent": 17}, "PBEsol": {"overlap_of_the_atoms'_spins": 0.81, "shells_with_the_same_sign_of_a": "8 of 8", "same_strongest_shell": true, "mean_change_in_the_largest_principal_value_percent": 26}}, "host_crystal": {"space_group": "Ia-3", "primitive_cell_Å": ["5.0785 5.0785 5.0785", "5.0785 -5.0785 -5.0785", "-5.0785 5.0785 -5.0785"], "supercell_matrix": [[-1, 1, 0], [-1, -1, -2], [-1, -2, -1]], "nearest_image_Å": 14.4}, "run_times": ["a rough start in PBEsol or PBEsol+U, an HSE06 relaxation, and the couplings in HSE06 and then in the three other methods, in VASP (161 atoms): 5,501 s on 32 vCPUs (AMD EPYC)."]}